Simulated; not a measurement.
{"formula": "CaZrS3", "space_group": "Pnma", "property": "point defect", "of": {"defect": "Ca on Zr's site"}, "method": {"name": "HSE06 supercell at one k-point, with the atoms held where r²SCAN left them after a search in PBEsol, and corrected for its size", "program": "VASP 6.6.1, with our DFT code for the band gap and the permittivities, and pydefect 0.10.1 for the correction", "known_error": "This sort of defect wasn't checked systematically, but donors' levels deeper than 0.1 eV were 0.3 eV from measured ones on average, and anion vacancies' 0.5 eV; it binds localised holes less deeply than our study in r²SCAN, by up to 2 eV in the widest gaps."}, "notes": ["Charges from 0 to −2 were calculated, in a supercell of 60 atoms whose images lie 9.6 Å apart. There, at one mean-value k-point, away from Γ, VASP relaxed nine defect structures with PBEsol, and then, with r²SCAN, the best at each charge that the defect held. A relaxation stops, often at its first step in the second functional, once it is predicted to gain under 4 meV more in the first or 8 meV in the second, and that gain is counted. One that runs out of steps may have up to 50 meV left. The size correction (after Kumagai and Oba) uses a static permittivity of 45 to 46 by axis.", "This Ca has no valence electron left to give once the defect's charge is −2, so at 0 the further holes are on the host's atoms. Only the nearest neighbours are listed, so longer bonds may be left out.", "The remaining notes are on the crystal's structure and ground state.", "The gap in r²SCAN is typically 20 to 30% too narrow, by our tests."], "structure": {"cell": {"a": 7.056, "b": 9.623, "c": 6.556}, "sites": [["Ca", "4c", 0.0921, 0.25, 0.4671], ["Zr", "4a", 0, 0, 0], ["S", "4c", 0.4648, 0.25, 0.6253], ["S", "8d", 0.1904, 0.5635, 0.683]], "relaxed_in": "r²SCAN", "starting_structure": "a calculated one from the Materials Project"}, "values": {"host_band_gap_eV": 2.03, "stable_charges": [0, -2], "further_charges_may_be_stable": true, "transition_levels": [{"charges": "0/-2", "above_valence_band_eV": 0.41, "below_conduction_band_eV": 1.62}]}, "ground_state": {"method": "r²SCAN", "program": "our DFT code", "energy_above_hull_meV_per_atom": 29, "magnetic_order": "none"}, "notes_on_the_results": {"notes": ["VASP then ran HSE06 on four of the defect's structures and on the perfect cell, with the atoms held. Those are the states that were stable in r²SCAN or might become so, and the hybrid hasn't tested any other charge. The valence-band top is the perfect cell's highest level, moved by r²SCAN's step from its k-point to the true top, and the gap of 2.0 eV is HSE06's by our DFT code.", "As the Fermi level rises through the gap, the defect's charge goes from 0 to −2. (0/−2) lies 0.41 eV above the valence-band top and 1.62 eV below the conduction-band bottom. It takes more than one electron at once (negative U), and there the charge −1 lies 0.15 eV higher. No positive state was found to be stable in the gap.", "Counting from the valence-band top, the study from r²SCAN's energies, in the same gap, has (0/−1) at 0.23 eV; (−1/−2) at 0.30 eV. That study's energy at a charge of −1 isn't plain r²SCAN's, whose self-interaction tends to spread a carrier. The trapped hole's energy is taken from its orbital, as calculated in the same structure without that carrier.", "At a charge of −2, it has 6 S at 2.71 Å, where Zr had 6 S at 2.56 Å. At a charge of 0, it has 6 S at 2.60 to 2.75 Å, where Zr had 6 S at 2.56 Å, and lies 0.3 Å off the site, and 2 S atoms have moved 0.8 to 0.9 Å off their sites, and two S have formed a bond of 2.12 Å.", "No run was made at a positive charge, since the search stops where PBEsol shows no level of the defect's own for more holes, so such a state isn't ruled out."]}, "run_times": {"this_property": ["Our DFT code, r²SCAN single point (20 atoms, 24 k-points): 12 s on 4 vCPUs (AMD EPYC).", "Our DFT code, HSE06 single point with band energies (20 atoms, 24 k-points, bands at 5 k-points): 3.0 min on 16 vCPUs (AMD EPYC).", "Our DFT code, r²SCAN single point with band energies (20 atoms, 54 k-points, bands at 4 k-points): 20 s on 4 vCPUs (AMD EPYC).", "Our DFT code, r²SCAN DFPT Γ-point phonons, permittivity and Born charges with their ground state (20 atoms, 36 k-points, 210-point k-mesh for the density and further k-points of its own for the field's response): 2.6 min on 16 vCPUs (AMD EPYC).", "pydefect, finite-size charge corrections, 18 runs: 2 to 3 s each on 4 vCPUs, summing to 45 s.", "Its runs, timed or not, include those on the perfect crystal, and the semilocal search for the defect's structures."]}}